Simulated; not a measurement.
{"formula": "FeCoP", "space_group": "P-62m", "property": "optical response and colour of a metal", "method": {"name": "r²SCAN", "program": "dft", "known_error": "In our tests on 21 metals, its reflectance near 633 nm missed the measured one by 4 percentage points in the median, but by 19 to 28 in copper, TiN and AuAl₂, and in an earlier test by 38 in VN."}, "notes": ["The spectrum is that of independent particles, without local fields or spin–orbit coupling. The free electrons' damping isn't calculated, but taken as 0.1 eV. The transitions between bands are smeared by 0.1 eV, and their lifetimes, which would smooth peaks and dips, are left out.", "A reflectance is a flat surface's at normal incidence, and the colour is that of its mirror reflection in daylight. They and ε are means over polarisations. The film is free-standing and has that mean ε, and the sunlight is AM1.5G. The sphere is far smaller than the wavelength, and a value for a range is a mean over photon energy. The dip is the lowest clear local minimum from 390 to 750 nm, and its place is only rough.", "These are the figures of the magnetic order that is given, and can change much with that order. The plasma energy and colour can be far off if the moments are false.", "The lowest plasmon is taken as the first energy at which ε₁ rises through zero with an ε₂ under 2, or under 5 if that zero is sharp. The strongest peak of energy loss can lie far higher. Over 8 eV ε₁ often grazes zero, so the plasmon can be many eV wide, and another zero could have counted. Its energy hasn't been tested against measurement.", "The remaining notes are on the crystal's structure and ground state.", "r²SCAN puts the magnetic metals Cr, Fe and Co too low in energy beside many of their compounds, so one that has been made can seem unstable, most of all where that element is among its competing phases.", "r²SCAN can give a metal moments that are too large, or that the real one lacks, and can choose the wrong order."], "caution": "The crystal's structure or ground state is in some doubt; see the notes after the results.", "structure": {"cell": {"a": 5.699, "c": 3.44}, "sites": [["Fe", "3f", 0.4004, 0, 0], ["Co", "3g", 0.742, 0, 0.5], ["P", "1a", 0, 0, 0], ["P", "2d", "1/3", "2/3", 0.5]], "relaxed_in": "r²SCAN", "starting_structure": "a calculated one from the Open Quantum Materials Database"}, "values": {"unscreened_plasma_energy_of_free_electrons_eV": 2.29, "least_unscreened_plasma_energy_over_polarisations_eV": 2.0, "polarisation_of_plasmon_and_onset": "across c", "lowest_plasmon_eV": 23.41, "interband_onset_eV": null, "reflectance_percent": {"450 nm": 53, "550 nm": 54, "633 nm": 53, "650 nm": 52}, "permittivity_at_633_nm": {"ε1": 9.1, "ε2": 25}, "dip_in_reflectance": {"wavelength_nm": 740, "reflectance_percent": 50}, "interband_ε2": {"0.5 eV": 18, "0.75 eV": 36, "1 eV": 32, "1.25 eV": 41, "1.5 eV": 26, "2 eV": 25, "3 eV": 17, "5 eV": 7.4}, "colour_CIELAB": {"L*": 78, "a*": 0, "b*": 0, "C*": 0}, "sunlight_absorbed_by_an_opaque_piece_percent": 45, "daylight_through_a_10_nm_film_percent": 19, "width_of_hyperbolic_range_eV": 0.0, "absorption_of_a_small_sphere_in_water_um2_per_um3": {"400 to 700 nm": 11, "700 to 1350 nm": 4.1}, "mean_interband_ε2_from_800_to_2500_nm": 32}, "ground_state": {"method": "r²SCAN", "program": "dft", "energy_above_hull_meV_per_atom": 15, "magnetic_order": "ferromagnetic", "kind_of_order_is_decided_in_this_method": false}, "notes_on_the_results": {"notes": ["The free electrons' plasma energy is 2.29 eV (2.4 across c and 2.0 along c). The plasmon is given for light polarised across c, where the crystal conducts best. That polarisation's ε₁ first rises through zero at 0.35 eV, but with an ε₂ of 23 that is too damped to count as a plasmon. The lowest zero that is sharp, or has little loss, is the plasmon at 23.41 eV.", "Up to 8 eV, the mean ε₂ of the transitions between bands has a local peak of 41 at 1.2 eV. For light polarised across c, the ε₂ of the transitions between bands is already over 1 at 0.3 eV, the lowest energy that is looked at, so no onset is given. A clear window, in which it stays under 1 just above the plasmon, is looked for only where the plasmon lies under 5 eV.", "At 633 nm, depending on the polarisation, it reflects 56% across c and 48% along c, a contrast of 8 points.", "The absorption of a small sphere of it in water has no strong, clear peak between 0.5 and 5 eV, but rises to 49 μm² per μm³ by 5 eV. The sphere's plasmon needs ε₁ near −3.5 and a small ε₂.", "From 3.28 eV to 3.80 eV, ε₁ is negative for one polarisation and positive for another, and that is the widest of several such stretches. But to count as hyperbolic it has to be larger in size than ε₂ in both, and no such range is 0.05 eV wide. Within that stretch it comes nearest at 3.46 eV, where ε is −1.7 + 13i across c and 1.5 + 12i along c.", "The remaining notes are on the crystal's structure and ground state.", "The crystal lies 15 meV per atom above another structure of this formula, one from the Materials Project in space group Pnma.", "The magnetic order is undecided, since the lowest states are too close to rank with confidence."]}, "run_times": {"this_property": ["r²SCAN single point with independent-particle optics (9 atoms, 1,296 k-points, 125 bands, k·p interpolation between the k-points, spin-polarised): 4.4 min on 4 vCPUs (AMD EPYC)."]}}